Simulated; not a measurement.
{"formula": "Sr(VO)2(PO4)2", "space_group": "Fdd2", "property": "surface energy and band edges", "of": {"face": "(1 0 0)", "termination": "O (out of SrO2P2), with VO2 at 1.73 Å, 2 O at 2.86 Å, SrOP2 (out of SrO2P2) at 2.99 Å and 2 O at 3.14 Å beneath it as cut"}, "method": {"name": "r²SCAN+U (U = 1 eV on V) on a slab", "program": "dft"}, "notes": ["The cut isn't flat, but goes round some atoms.", "The cut breaks 10.3 V–O (1.62 to 2.06 Å) and 6.9 Sr–O (2.46 to 2.48 Å) bonds per nm², for the two new faces together.", "In the slab, the orbitals that have a U started from the crystal's own filling. The free atoms were slightly shaken. The outer ions' other fillings weren't searched, and one may lie lower.", "The slab is bare and stoichiometric. A learned potential (PET-OMat) chose its cut and starting positions, from which r²SCAN+U relaxed it.", "The remaining notes are on the crystal's structure and ground state.", "r²SCAN+U can choose the wrong magnetic order, or give one to a crystal that really has none.", "A U can give moments to a compound with one d electron that really has none, as it does the metal SrVO₃, and VO₂, whose ions really pair."], "caution": "Some of these results are doubtful; see the notes after them.", "structure": {"cell": {"a": 11.894, "b": 15.987, "c": 7.257}, "sites": [["Sr", "8a", 0, 0, 0], ["V", "16b", 0.1108, 0.1185, 0.6052], ["P", "16b", 0.0001, 0.2094, 0.9949], ["O", "16b", 0.002, 0.084, 0.4934], ["O", "16b", 0.0102, 0.151, 0.8274], ["O", "16b", 0.0132, 0.3469, 0.6659], ["O", "16b", 0.103, 0.2324, 0.485], ["O", "16b", 0.1055, 0.2654, 0.0053]], "relaxed_in": "r²SCAN+U (U = 1 eV on V)", "starting_structure": "a measured one from the Crystallography Open Database", "slab": {"atoms": 60, "thickness_A": 11.9, "surface_cell": {"a": 7.26, "b": 8.78, "gamma": 114.4}}}, "values": {"surface_energy_J_per_m2": null, "ionisation_energy_eV": null, "electron_affinity_eV": null}, "ground_state": {"method": "r²SCAN+U", "program": "dft", "energy_above_hull_meV_per_atom": 0, "magnetic_order": "ferromagnetic", "kind_of_order_is_decided_in_this_method": false}, "notes_on_the_results": {"notes": ["The slab, or the cell that it's set against, may not have kept the crystal's state of spins and orbitals. More than 3.5 Å below the face, neighbouring atoms move 0.5 Å against each other as the slab relaxes, so it may no longer be a piece of this crystal. So its figures are unreliable, and none is given as a value.", "The remaining notes are on the crystal's structure and ground state.", "The magnetic order is undecided, since the lowest states are too close to rank with confidence.", "The gap depends on the order: in r²SCAN+U and on the same k-points, another state, with opposed spins and no net moment, has a gap that is 0.12 eV wider."], "on_the_method": {"known_error": "None applies, since it gives no value."}}, "run_times": {"this_property": ["The learned potential PET-OMat, first guess at the structure, which DFT may not use (30 atoms): 9 s on 4 vCPUs (Intel Xeon).", "The learned potential PET-OMat, screening and relaxations of candidate slabs, 5 runs: from 1.7 min (at most 96 atoms, 1 face) to 5.6 min (at most 200 atoms, 6 faces) on 16 vCPUs, summing to 17 min.", "r²SCAN+U relaxation in a fixed cell, 5 runs (spin-polarised): from 43 s (30 atoms, 36 k-points, 6 steps) to 8.2 min (60 atoms, 6 k-points, cell with vacuum, 29 steps) on 16 vCPUs (AMD EPYC), summing to 15 min.", "r²SCAN+U single point, 11 runs (spin-polarised): from 26 s (30 atoms, 54 k-points) to 18 min (150 atoms, 9 k-points, cell with vacuum) on 16 vCPUs (AMD EPYC), summing to 38 min.", "r²SCAN+U single point (30 atoms, 36 k-points, spin-polarised): 52 s on 4 vCPUs (AMD EPYC).", "r²SCAN+U single point (90 atoms, 56 k-points, spin-polarised, cell with vacuum): 14 min on 32 vCPUs (Intel Xeon).", "r²SCAN+U single point with band energies (90 atoms, 9 k-points, bands at 20 k-points, spin-polarised, cell with vacuum): 4.0 min on 16 vCPUs (AMD EPYC).", "r²SCAN+U single point with band energies (30 atoms, 3×3×3 k-mesh, bands at 1 k-point, spin-polarised): 36 s on 4 vCPUs (AMD EPYC).", "HSE06 single point with band energies (30 atoms, 3×3×3 k-mesh, bands at 5 k-points, spin-polarised): 2.4 min on 16 vCPUs (AMD EPYC).", "HSE06 single point (60 atoms, 4 k-points, spin-polarised, cell with vacuum): 28 min on 16 vCPUs (AMD EPYC).", "r²SCAN+U single point (150 atoms, 48 k-points, spin-polarised, cell with vacuum): 96 min on 32 vCPUs (Intel Xeon).", "Together these used 87 vCPU-hours.", "These runs were for 4 cuts of its faces together."]}}